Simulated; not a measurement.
{"formula": "CeFe2F8", "space_group": "Cm", "property": "magnetic ground state among collinear orders", "method": {"name": "r²SCAN+U (U = 1 eV on Ce and 2.5 eV on Fe)", "program": "dft", "known_error": "On oxides and halides with a U in our tests, it told rightly whether a magnet has a net moment or is an antiferromagnet in 158 of 184, missed measured ordered moments by 0.3 μB on average, and gave an order to 10 of 11 that really have none."}, "notes": ["The moments are spins alone, and a site's is that within a sphere whose radius is about 0.4 of its atom's shortest bond.", "A label such as Fe1 counts that element's sites, in the structure's order.", "The crystal's structure is within 0.1 Å of space group Fmm2.", "In our tests on five chlorides and bromides, the gap in r²SCAN with a U was up to 1.5 eV too narrow. We have tested no fluoride, whose gap may be several eV too narrow.", "With a U, an order of the d orbitals can distort a crystal far more than it really does."], "caution": "Some of these results are doubtful; see the notes after them.", "values": {"magnetic_order": "ferrimagnetic", "kind_of_order_is_decided_in_this_method": true, "net_moment_μB_per_formula_unit": 0.0, "site_moments_μB": {"Ce": 0.88, "Fe1": -4.04, "Fe2": 3.41, "F6": -0.09, "F4": 0.03, "F1": -0.05, "F5": -0.06, "F3": -0.04}, "list_of_orders": [{"order": "the ground state's order (spins opposed in all of the Fe1–Fe2 pairs at 3.77 Å, all at 4.51 Å, none of the Fe1–Fe1 pairs at 4.94 Å and all of the Ce–Fe1 pairs at 3.66 Å)", "energy_meV_per_magnetic_atom": -21}, {"order": "spins opposed in all of the Fe1–Fe2 pairs at 3.77 Å, none at 4.51 Å, none of the Fe1–Fe1 pairs at 4.94 Å and none of the Ce–Fe1 pairs at 3.66 Å", "energy_meV_per_magnetic_atom": -19.7}, {"order": "spins opposed in all of the Fe1–Fe2 pairs at 3.77 Å, none at 4.51 Å, none of the Fe1–Fe1 pairs at 4.94 Å and all of the Ce–Fe1 pairs at 3.66 Å", "energy_meV_per_magnetic_atom": -16.9}, {"order": "Ce opposed to Fe (spins opposed in none of the Fe1–Fe2 pairs at 3.77 Å, none at 4.51 Å, none of the Fe1–Fe1 pairs at 4.94 Å and all of the Ce–Fe1 pairs at 3.66 Å)", "energy_meV_per_magnetic_atom": -5.2}, {"order": "parallel spins", "energy_meV_per_magnetic_atom": 0}]}, "structure": {"cell": {"a": 6.982, "b": 7.004, "c": 6.85, "beta": 120.47}, "sites": [["Ce", "2a", 0, 0, 0], ["Fe", "2a", 0.3085, 0, 0.6179], ["Fe", "2a", 0.6888, 0, 0.379], ["F", "2a", 0.0306, 0, 0.6338], ["F", "2a", 0.3659, 0, 0.1478], ["F", "2a", 0.6037, 0, 0.6301], ["F", "2a", 0.7825, 0, 0.1526], ["F", "4b", 0.186, 0.1893, 0.3725], ["F", "4b", 0.4187, 0.2028, 0.8329]], "relaxed_in": "r²SCAN+U (U = 1 eV on Ce and 2.5 eV on Fe)", "starting_structure": "a calculated one from the Open Quantum Materials Database"}, "ground_state": {"method": "r²SCAN+U", "program": "dft", "energy_above_hull_meV_per_atom": 53}, "notes_on_the_results": {"notes": ["By their coarse meshes of k-points, the list's energies can be several meV off.", "The crystal's relaxation began in space group I-4 with 11 atoms in the primitive cell, and didn't keep that symmetry.", "Fe spins are opposed in all of the Fe1–Fe2 pairs at 3.77 Å and in all at 4.49 Å.", "This is the lowest state found from 25 collinear starts. The list's distances and energies, per Ce or Fe atom, are from rougher runs with fewer k-points, on the structure relaxed from parallel spins. With the two compared states relaxed and with the full k-points, this state lies 22 meV per Ce or Fe atom below parallel spins. The list leaves out further states, from −14.3 up. In the list, the state at 0 is a metal.", "The electrons with a U may settle in several states, and this is the lowest that a search found in this cell. The orbitals with a U have less symmetry than the starting structure, and the atoms were free to follow. The moment on Ce is the spin alone, without the orbital moment, which opposes the spin and is usually larger. A run that starts from free atoms' orbitals, with high parallel spins, ends instead in a metal. Before DFT's relaxation, which may have begun from a structure that a learned potential had relaxed, that lies 31 meV per atom above the lowest state that a search of the orbitals finds."]}}